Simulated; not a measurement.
{"formula": "LaCo2Si", "space_group": "Cmcm", "property": "relaxed structure and formation energy", "method": {"name": "r²SCAN", "program": "dft", "known_error": "On magnetic metals in our tests, it missed measured formation enthalpies by 0.08 eV per atom and volumes by 2% on average. Its competing phases and elements may have used any of our builds. Put on one zero, their energies agreed within 0.13 meV per atom in nine of ten, but about one magnetic run in fifty ended in another state."}, "notes": ["A learned potential took the relaxation's first steps, and DFT finished it. No distortion of lower symmetry was looked for, except any that an order of spins or orbitals brings, so the crystal may be unstable against one.", "The hull is built from a list of measured and predicted phases of these elements, in the same method. Most of those were relaxed by a learned potential and then loosely by DFT, which in a few left the potential's cell as it was.", "In our tests the cohesive energies of 22 transition metals missed by 0.4 eV per atom on average, and a compound carries its elements' errors in proportion.", "The states at the Fermi level are averaged over about 0.1 eV.", "A label such as Co1 counts that element's sites, in the structure's order.", "The formation energy is relative to double hcp La, ferromagnetic fcc Co (lower in r²SCAN than its usual form) and diamond Si.", "r²SCAN puts the magnetic metals Cr, Fe and Co too low in energy beside many of their compounds, so one that has been made can seem unstable, most of all where that element is among its competing phases. In our tests, the formation energies of CoSb, Co₂P, Zr₂Co, HfCo₂, FeGe, FeSi and Cr₃Si lay about 0.1 to 0.2 eV per atom above measured ones, but those of Pt's alloys with Cr or Fe (CrPt₃, FePt, FePt₃ and Fe₃Pt) lay about as far below.", "r²SCAN can give a metal moments that are too large, or that the real one lacks, and can choose the wrong order."], "values": {"formation_energy_eV_per_atom": -0.391, "energy_above_hull_meV_per_atom": 90, "cohesive_energy_eV_per_atom": 4.9, "band_gap_eV": 0.0, "states_at_fermi_level_per_eV_per_atom": 0.52, "unenhanced_sommerfeld_coefficient_mJ_per_K2_per_mol_of_atoms": 1.23, "density_g_per_cm3": 6.9, "volume_Å3_per_atom": 17.14, "magnetic_order": "ferrimagnetic", "kind_of_order_is_decided_in_this_method": true, "net_moment_μB_per_formula_unit": 0.38, "dimensions_of_bonding": 3, "is_polar": false, "nearest_neighbours_Å": {"Co–Si": 2.29, "Co–Co": 2.3, "La–Co": 3.08}, "neighbours": {"La": "10 Co at 3.08 to 3.21 Å, 5 Si (4 at 3.18 and 1 at 3.49 Å) and 4 La (2 at 3.97 and 2 at 4.01 Å)", "Co1": "2 Co at 2.30 Å, 1 Si at 2.49 Å and 6 La (2 at 3.08 and 4 at 3.10 Å)", "Co2": "4 Si (2 at 2.29 and 2 at 2.32 Å), 4 Co at 2.88 Å and 4 La (2 at 3.12 and 2 at 3.21 Å)", "Si": "5 Co (2 at 2.29, 2 at 2.32 and 1 at 2.49 Å) and 4 La at 3.18 Å [1 more La at 3.49 Å]"}, "shortest_distances_of_other_pairs_Å": {"Si–Si": 3.59}, "lowest_mixture_of_other_formulas": [{"formula": "LaCoSi", "space_group": "P4/nmm", "share_of_atoms": 0.75, "formation_energy_eV_per_atom": -0.642, "structure_is_from": "the Materials Project"}, {"formula": "Co", "share_of_atoms": 0.25}], "energy_above_that_mixture_meV_per_atom": 90}, "structure": {"cell": {"a": 4.138, "b": 16.53, "c": 4.009}, "sites": [["La", "4c", 0, 0.1037, 0.25], ["Co", "4c", 0, 0.4657, 0.25], ["Co", "4c", 0, 0.752, 0.25], ["Si", "4c", 0, 0.3149, 0.25]], "relaxed_in": "r²SCAN", "before_relaxation": {"source": "a guess, made by putting other elements into a known structure and scaling its cell", "space_group": "Cmcm", "cell": {"a": 3.876, "b": 17.004, "c": 3.901}, "sites": [["La", "4c", 0, 0.099, 0.25], ["Co", "4c", 0, 0.4534, 0.25], ["Co", "4c", 0, 0.7502, 0.25], ["Si", "4c", 0, 0.3203, 0.25]]}}, "notes_on_the_results": {"notes": ["Another structure of this formula, one built by analogy with a form of LaNi₂Si, in space group R-3m, lies 9 meV per atom above the crystal."]}, "run_times": {"relaxation_and_ground_state": ["The learned potential PET-OMat, first guess at the structure, which DFT may not use (8 atoms): 7 s on 4 vCPUs (AMD EPYC).", "r²SCAN single point, 8 runs (8 atoms): from 16 s (320 k-points, light settings) to 1.8 min (320 k-points, spin-polarised, light settings) on 4 vCPUs (Intel Xeon), summing to 5.5 min.", "r²SCAN single point, 15 runs (spin-polarised): from 7 s (16 atoms, 160 k-points, light settings) to 36 s (16 atoms, 192 k-points, light settings) on 16 vCPUs, summing to 4.8 min.", "r²SCAN relaxation, 3 runs (spin-polarised): from 12 s (8 atoms, 270 k-points, 9 steps) to 50 s (16 atoms, 160 k-points, 7 steps) on 16 vCPUs, summing to 1.7 min.", "r²SCAN single point (8 atoms, 320 k-points, spin-polarised, light settings): 11 min on 4 vCPUs (Intel Xeon).", "r²SCAN relaxation (8 atoms, 270 k-points, spin-polarised, 9 steps): 6.3 min on 16 vCPUs (AMD EPYC).", "r²SCAN single point with band energies (8 atoms, 630 k-points, bands at 274 k-points, spin-polarised): 15 s on 16 vCPUs (AMD EPYC).", "Together these used 4.6 vCPU-hours."]}}